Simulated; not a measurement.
{"material": "amorphous Zn₄₀Ta₃₁Ti₂₉ oxide", "family": "optical oxide films and glasses", "design": {"base": "Ta", "second": "Zn", "second_percent": 40, "third": "Ti", "third_percent": 29, "fourth": null, "fourth_percent": 0}, "nominal_atomic_percent": {"O": 63.7, "Ta": 11.25, "Ti": 10.53, "Zn": 14.52}, "method": "The learned potential PET-MAD-S 1.6 cooled 6 melts of about 100 atoms (starting temperature 3800 to 4400 K) at 84 to 96 K/ps, with its pressure corrected to DFT's, to 45% of their starting temperature, and then to 300 K in a few ps. r²SCAN+rVV10 then relaxed each glass's atoms and volume at 0 K. Springs kept the hot anions from pairing. So fast a quench leaves more disorder than a real glass has, and the composition may really crystallise or unmix. VASP then calculated the cells in r²SCAN+rVV10 at one k-point, without spin. A cell counts as relaxed if no force is over 0.15 eV/Å. A learned potential proposes how the ions follow a strain or a field, and directions in which it slides are pinned. That can leave one cell's modulus a fifth too high. The moduli are Voigt's averages, an upper bound. Neighbours are counted within 1.32 times the cation's usual distance to its three nearest anions, and their means are over the cations. The mean bond length averages each kind of bond's median. The formation energy is from the elements' crystals and molecules, whose runs had their own cutoff and k-meshes, with no correction. The electrons' responses are plain r²SCAN's. The spectrum is of independent electrons on a finer mesh, with the empty bands raised by HSE06's shift. Tauc's line is fitted where α is 30,000 to 200,000 per cm, and no gap is given where it ends well below the cells' lowest transitions. The index is at 633 nm, from ε∞ in a finite field, with that spectrum's dispersion.", "check_against_measurements": {"summary": "Against measurements on dense films and bulk glasses of oxides and oxynitrides, this method's mean error, and its root-mean-square error in a change, were: density 1% low and 5% (45 cases); Young's modulus 18% low and 21% (29 cases); index 1% high and 3% (34 cases); dielectric constant κ 3% low and 37% (76 cases); Tauc gap 13% low and 23% (31 cases, and 1 with no value). Over amorphous materials of all sorts, they were 1% high and 2% for 50 bond lengths, and 1% high and 13% for 53 coordination numbers. No formation energy or thermal conductivity was compared.", "properties": {"density": {"bar": "met", "least_change_taken_as_resolved": "12%"}, "Young's modulus": {"bar": "missed, with an error in a change of 21% (23% among films), against a bar of 11% and 64% for predicting no change", "least_change_taken_as_resolved": "26%"}, "refractive index": {"bar": "missed, with an error in a change of 4.1% among films, against a bar of 3.5% and 19% for predicting no change", "least_change_taken_as_resolved": "7%"}, "dielectric constant κ": {"bar": "missed, with an error in a change of 37% (45% among films), against a bar of 15% and 90% for predicting no change", "least_change_taken_as_resolved": "57%"}, "Tauc gap": {"bar": "missed, with an error in a change of 23%, against a bar of 9% and 39% for predicting no change", "least_change_taken_as_resolved": "26%"}, "mean bond length": {"bar": "missed, with an error in a change of 2.7% among films, against a bar of 2% and 22% for predicting no change", "least_change_taken_as_resolved": "4%"}, "mean coordination number": {"bar": "missed, with an error in a change of 13% (15% among films), against a bar of 10% and 69% for predicting no change", "least_change_taken_as_resolved": "17%"}}}, "density_g_per_cm3": {"mean": 6.097, "standard_error": 0.053, "cells": 6}, "youngs_modulus_gpa": {"mean": 92.704, "standard_error": 3.446, "cells": 6}, "refractive_index": {"mean": 2.16, "standard_error": 0.004, "cells": 4}, "static_dielectric_constant": {"mean": 20.691, "standard_error": 0.814, "cells": 4}, "tauc_gap_ev": {"mean": 4.224, "standard_error": 0.062, "cells": 4}, "mean_coordination": {"mean": 5.138, "standard_error": 0.031, "cells": 6}, "mean_bond_length_angstrom": {"mean": 1.964, "standard_error": 0.005, "cells": 6}, "formation_energy_ev_per_atom": {"mean": -2.689, "standard_error": 0.009, "cells": 6}, "reuss_lower_bound_on_youngs_modulus_gpa": 77.879, "neighbours": {"O": {"Ta": {"number": 1.029, "median_distance_angstrom": 1.965}, "Ti": {"number": 0.864, "median_distance_angstrom": 1.924}, "Zn": {"number": 1.034, "median_distance_angstrom": 1.995}}, "Ta": {"O": {"number": 5.765, "median_distance_angstrom": 1.965}}, "Ti": {"O": {"number": 5.306, "median_distance_angstrom": 1.924}}, "Zn": {"O": {"number": 4.529, "median_distance_angstrom": 1.995}}}, "spectrum": {"note": "Near and below the gap it includes the defect states that so fast a quench leaves.", "photon_energy_ev": [3.2, 3.7, 4.2, 4.7, 5.2, 5.7, 6.2, 6.7, 7.2], "epsilon_2": [0.0, 0.002, 0.049, 0.49, 1.803, 3.525, 4.733, 5.402, 5.608]}, "notes_on_the_results": {"remarks": ["HSE06's highest filled and lowest empty levels at Γ, which may be a defect's, lie 4.23, 3.80, 3.92, 4.32 eV apart in the cells. It puts the six levels on each side of the gap 1.25 eV further apart, on average, than r²SCAN does.", "Tauc's line is fitted to the cells' mean r²SCAN spectrum of independent electrons, raised by that much, where α is 30,000 to 200,000 cm⁻¹. α first reaches 10,000 cm⁻¹ at 4.40 eV and 100,000 cm⁻¹ at 5.00 eV.", "The cells' own indices are 2.166, 2.163, 2.150, 2.163, and those cells' mean density is 6.114 g/cm³."]}, "run_times": ["melt and quench on the learned potential PET-MAD-S 1.6 (with VASP's single points, to correct its pressure), 6 runs (96 to 102 atoms): 6,078 to 10,229 s each on 4 vCPUs (AMD EPYC).", "r²SCAN+rVV10 relaxation in VASP, 6 runs (96 to 102 atoms): 1,129 to 1,823 s each on 16 vCPUs (AMD EPYC, Intel Xeon).", "r²SCAN response to a field in VASP, 4 runs (96 to 102 atoms): 1,426 to 2,111 s each on 16 vCPUs (AMD EPYC, Intel Xeon).", "r²SCAN+rVV10 force constants in VASP, 4 runs (96 to 102 atoms): 1,466 to 2,398 s each on 16 vCPUs (AMD EPYC).", "r²SCAN+rVV10 elastic constants in VASP, 6 runs (96 to 102 atoms): 2,146 to 3,879 s each on 16 vCPUs (AMD EPYC).", "HSE06 levels in VASP, 4 runs (96 to 102 atoms): 188 to 407 s each on 16 vCPUs (AMD EPYC, Intel Xeon).", "r²SCAN optical spectrum in VASP, 4 runs (96 to 102 atoms): 536 to 1,005 s each on 16 vCPUs (AMD EPYC)."]}